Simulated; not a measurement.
{"film": "amorphous In–Ga–Zn oxide (In:Ga:Zn = 1:2:1)", "defect": "an oxygen vacancy", "method": "Plane-wave PAW DFT in VASP 6.6.1, with the potentials In_d, Ga_d_GW, Zn, O and H, at 450 eV, in a periodic amorphous cell of about 72 metal atoms, made self-consistent at the one k-point (¼, ¼, ¼). Each run begins with a rough one in PBEsol, which in a charged cell gives a BRMIX warning, as it starts from neutral atoms. Every run is a single point at a structure that r²SCAN relaxed in our DFT code, in a cell that a learned potential had quenched. A defect's structure is a minimum from a search about one site. It needn't be the lowest there, nor its charge the stable one. The cell has one defect for about 100 O, and a uniform background cancels any charge. Its O are matched to the perfect film's by the least movement, which also names any vacant site, and a distance from the defect is from the nearest of that site and its H. r²SCAN and LAK are meta-GGAs, and HSE06 is a screened hybrid. A quadrupole coupling, as NMR sees it, is C_Q = eQV_zz/h, where V_zz is the largest principal value in size of the electric field gradient at the nucleus, with the atoms at rest and no spin. η is that tensor's asymmetry, from 0 to 1, and near 1 the sign of C_Q means little. Q is 2.85783 for ²H, −25.58 for ¹⁷O, 772 for ¹¹⁵In, 107 for ⁷¹Ga and 122 for ⁶⁷Zn, in mb (Pyykkö, Mol. Phys. 116, 1328, 2018), the last good to 8%. The cores are frozen, so their polarisation is left out. The atoms described are any H, any hydroxyl's O, the nearest metal to any H on metal and, where electrons are trapped, the nearby metal or pair of metals whose spheres gain most s electrons in r²SCAN. Beside an H, those must also match the metals that hold the electrons in our DFT code. If that leaves no O or no metal, the most changed one is added, which is that within 4 Å whose 1s level the defect moves most, up or down. In, Ga and Zn count as bonded to O within 2.65, 2.35 and 2.5 Å, and to H within 2.45, 2.2 and 2.25, and H to O within 1.3.", "film's_making": "The film is modelled by 8 cubic, periodic and stoichiometric cells of 171 atoms, with no surface and no hydrogen of their own. A learned potential cooled each from a melt, at 10 K/ps from 1,900 to 700 K, at no pressure. r²SCAN relaxed the cells to zero pressure, though a cube keeps a shear stress of about 1 GPa, and aged them: it put a vacancy (neutral, and +2) or a proton at each O, or a hydride beside each metal atom, relaxed, undid that and relaxed again, and kept any form that was over 0.04 eV lower with no O–O or metal–metal bond. A wider search can still find lower ones. A sputtered or ALD film isn't made so, and its structure may differ.", "known_errors": "Against PySCF's r²SCAN with all electrons in 11 small molecules, the gradients at In, Ga and Zn were on average 10 to 12% too small with the usual potentials, and 2 to 4% with semicore ones, which free the next s and p shells. With either they were about 4% too small at O, and 3% too large at H. In four cells of amorphous InGaZnO₄, semicore potentials raised In's by 10%, Ga's by 9% and Zn's by 4%. No value here is corrected for that. In five defects' cells with the usual potentials, a cutoff of 600 eV or four k-points moved an element's in r²SCAN by under 1% on average. No larger cell was tried, and no second code has repeated a film.", "lab_check": "Against seven measured couplings of Zn, Ga and O in crystalline oxides and hydroxides, r²SCAN's median miss was 20%, which misses our bar of 15%, LAK's 20% and HSE06's 18%. r²SCAN's were 20 to 26% too small at three Ga, 43% at the one Zn, and up to 17% too large at three O. With semicore potentials, which we tried afterwards, its median miss was 18%. We found none at In or H, or in a film.", "series": "Quadrupole couplings: oxygen vacancies in amorphous In–Ga–Zn oxide (In:Ga:Zn = 1:2:1)", "cell": {"name": "cell 8, site 91", "atoms_with_no_defect": "In18 Ga36 Zn18 O99", "side_Å": 12.93, "film's_density_g/cm³": 5.66}, "charge": "0", "metals_about_the_vacant_site_in_the_perfect_film": "InZn2", "atoms_within_4_Å_of_the_defect_or_described_below,_by_their_numbers_in_this_cell,_xyz_in_Å": "the vacant site: 0.00 0.00 0.00; Zn 56: -0.39 1.13 1.02; In 6: 1.45 -0.76 0.08; Zn 55: -1.23 -0.57 -1.27; O 111: 0.46 -1.57 -1.78; O 74: -2.26 0.98 -0.58; O 133: -0.09 0.32 2.88; O 79: 0.09 2.94 0.38; O 126: 1.70 1.66 -2.05; O 76: 2.26 -1.56 2.04; O 102: -0.66 -2.73 1.99; O 136: 3.29 -0.29 -0.97; Ga 51: 1.32 3.03 -0.96; O 154: -2.11 1.75 2.19; O 93: -2.91 -0.70 1.96; O 152: -1.38 -0.11 -3.32; Ga 37: -3.36 0.91 1.02; O 96: -2.65 -2.02 -1.71; O 90: 2.52 -2.88 -0.43; In 15: 0.57 -1.73 3.40; Ga 53: -1.94 0.10 3.36", "nuclei": [{"nucleus": "¹⁷O of atom 74", "is": "the most changed O within 4 Å", "neighbours_(and_how_many_O_each_metal_has)": "Ga at 1.94 Å (5 O), Ga at 1.98 Å (5 O), Zn at 1.99 Å (4 O), Zn at 2.48 Å (4 O)", "from_the_defect_Å": 2.53, "in_the_perfect_film": "Ga at 1.89 Å (5 O), Ga at 1.89 Å (5 O), Zn at 1.98 Å (4 O)", "moved_from_there_Å": 0.38, "in_the_perfect_film_in_r²SCAN": {"C_Q_MHz": 4.07, "η": 0.33}, "C_Q_MHz": {"r²SCAN": 5.42, "LAK": 5.06, "HSE06": 5.54}, "η": {"r²SCAN": 0.41, "LAK": 0.43, "HSE06": 0.39}}, {"nucleus": "¹¹⁵In of atom 6", "is": "a metal with a share of the trapped electrons", "neighbours": "O at 2.17, 2.26, 2.27 and 2.43 Å; nearest metal Zn at 2.80 Å", "from_the_defect_Å": 1.64, "in_the_perfect_film": "O at 1.99, 2.10, 2.14, 2.20 and 2.30 Å; nearest metal Ga at 3.10 Å", "moved_from_there_Å": 0.45, "s_electrons_gained_in_r²SCAN": 0.15, "in_the_perfect_film_in_r²SCAN": {"C_Q_MHz": -304, "η": 0.94}, "C_Q_MHz": {"r²SCAN": -261, "LAK": -270, "HSE06": -280}, "η": {"r²SCAN": 0.84, "LAK": 0.8, "HSE06": 0.82}}], "other_atoms_within_4_Å": {"columns": "the atom (and its neighbours), its distance from the defect in Å, C_Q in MHz in the perfect film in r²SCAN, the same here in r²SCAN, LAK and HSE06, and η here in r²SCAN", "rows": ["Zn 56 (4 O) 1.57 31.0 22.3 23.2 22.8 0.46", "Zn 55 (4 O) 1.86 -22.9 -21.5 -21.9 -22.7 0.65", "O 111 (In2GaZn, was In2Ga2) 2.42 2.74 3.20 2.96 3.31 0.58", "O 133 (In2GaZn) 2.90 -2.07 1.86 -1.81 -1.96 0.98", "O 79 (Ga2Zn) 2.96 5.75 5.69 5.29 5.86 0.22", "O 126 (Ga2) 3.14 4.79 4.10 3.84 4.28 0.80", "O 76 (In3Zn) 3.42 -1.92 -1.09 -0.97 -1.07 0.33", "O 102 (InGaZn) 3.44 4.28 3.94 3.69 4.07 0.95", "O 136 (In3Ga) 3.44 1.55 2.07 1.99 2.16 0.55", "Ga 51 (4 O) 3.45 -20.6 21.9 22.1 23.0 0.81", "O 154 (InGa2Zn) 3.51 -2.48 -3.08 -2.86 -3.26 0.41", "O 93 (Ga3) 3.58 4.52 4.33 4.01 4.49 0.43", "O 152 (InGa2Zn) 3.60 1.96 -2.56 -2.47 -2.66 0.91", "Ga 37 (5 O) 3.63 11.7 14.4 14.5 14.9 0.51", "O 96 (InGaZn2) 3.74 -1.11 1.01 1.01 1.08 0.45", "O 90 (In3Ga) 3.85 2.10 2.54 2.37 2.63 0.55", "In 15 (6 O) 3.86 -88 -71 -70 -76 0.32", "Ga 53 (5 O) 3.88 9.2 8.8 9.0 9.2 0.90"]}, "run_times": ["r²SCAN ground state, with core levels and field gradients, in VASP, 2 runs (170 to 171 atoms): 664 to 720 s each on 16 vCPUs (Intel Xeon).", "LAK ground state, with core levels and field gradients, in VASP (170 atoms): 875 s on 16 vCPUs (AMD EPYC).", "HSE06 ground state, with core levels and field gradients, in VASP (170 atoms): 3,354 s on 16 vCPUs (AMD EPYC)."]}